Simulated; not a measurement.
{"formula": "Nb2Br8Cl", "space_group": "P-1", "property": "Bader charges", "method": {"name": "r²SCAN+rVV10, with Bader's analysis of the density", "program": "our DFT code", "known_error": "In our tests on over 100 crystals, our DFT code's and VASP's mean charges of an element differed by 0.01 e in the median, and by about 0.3 e at most, in perchlorates, where our DFT code's match a calculation with all the electrons."}, "notes": ["Sites are numbered by element in the order of the structure's list, and are given only where an element's atoms differ by 0.05 e or more.", "A Bader charge is not an oxidation state: in a salt it's usually smaller, and in an alloy it also counts how the atoms share the space.", "Our own script averages the atoms' charges, and gives any maximum of the density on a bond between two like atoms of a non-metal or metalloid to those atoms.", "The remaining notes are on the crystal's structure and ground state.", "Without a U, the gap in r²SCAN+rVV10 of a compound with moments on an open d shell can be several times too narrow.", "r²SCAN+rVV10 can choose the wrong magnetic order, or give one to a crystal that really has none."], "values": {"mean_charges_e": {"Nb": 2.06, "Br": -0.44, "Cl": -0.62}, "charges_of_unlike_sites_e": {"Br1": -0.43, "Br2": -0.5, "Br3": -0.43, "Br4": -0.4}, "mean_basin_volumes_Å3": {"Nb": 12.7, "Br": 36.0, "Cl": 28.3}}, "structure": {"cell": {"a": 6.611, "b": 7.423, "c": 7.949, "alpha": 76.69, "beta": 77.83, "gamma": 74.02}, "sites": [["Nb", "2i", 0.1179, 0.8796, 0.2884], ["Br", "2i", 0.1838, 0.2739, 0.6271], ["Br", "2i", 0.1965, 0.8037, 0.6015], ["Br", "2i", 0.3408, 0.1134, 0.1967], ["Br", "2i", 0.3883, 0.6056, 0.2056], ["Cl", "1a", 0, 0, 0]], "relaxed_in": "r²SCAN+rVV10", "starting_structure": "a calculated one from the Alexandria database"}, "ground_state": {"method": "r²SCAN+rVV10", "program": "our DFT code", "energy_above_hull_meV_per_atom": 73, "magnetic_order": "antiferromagnetic"}, "notes_on_the_results": {"notes": ["The basins leave out 5% of the cell, where the density is under 0.001 electrons per bohr³.", "The remaining notes are on the crystal's structure and ground state.", "The crystal's relaxation began in space group C2/m with 11 atoms in the primitive cell, and didn't keep that symmetry."]}, "run_times": {"this_property": ["Our DFT code, r²SCAN+rVV10 single point with Bader charges (22 atoms, 64 k-points, spin-polarised): 84 s on 16 vCPUs (Intel Xeon)."]}}